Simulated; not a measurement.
{"formula": "CsLiWO4", "space_group": "Cc", "property": "relaxed structure and formation energy", "method": {"name": "r²SCAN", "program": "dft", "known_error": "On oxides and halides in our tests, it missed measured formation enthalpies by 0.07 eV per atom and volumes by 1% on average. Its competing phases and elements may have used any of our builds. Put on one zero, their energies agreed within 0.13 meV per atom in nine of ten, but about one magnetic run in fifty ended in another state."}, "notes": ["The values with spin–orbit coupling rest on a further run, with no atom moved. All the others leave it out.", "The hull is built from a list of measured and predicted phases of these elements, in the same method. Most of those were relaxed by a learned potential and then loosely by DFT, which in a few left the potential's cell as it was.", "In our tests the cohesive energies of 22 transition metals missed by 0.4 eV per atom on average, and a compound carries its elements' errors in proportion.", "A label such as O1 counts that element's sites, in the structure's order.", "The formation energy is relative to bcc Cs, bcc Li, bcc W and O₂ molecules.", "In a wide-gap oxide of Ti, V, Nb, Ta, Mo or W, the gap in r²SCAN is typically 0 to 15% below the measured edge of absorption, by our tests."], "values": {"formation_energy_eV_per_atom": -2.425, "energy_above_hull_meV_per_atom": 0, "cohesive_energy_eV_per_atom": 5.51, "band_gap_eV": 5.33, "gap_is_direct": true, "least_direct_gap_eV": 5.33, "density_g_per_cm3": 4.48, "volume_Å3_per_atom": 20.54, "magnetic_order": "none", "formation_energy_with_spin_orbit_eV_per_atom": -2.418, "band_gap_with_spin_orbit_eV": 5.33, "least_direct_gap_with_spin_orbit_eV": 5.33, "dimensions_of_bonding": 3, "is_polar": true, "nearest_neighbours_Å": {"W–O": 1.78, "Li–O": 1.9, "Cs–O": 3.15}, "neighbours": {"Cs": "12 O at 3.15 to 3.96 Å and 4 Li at 3.51 to 3.70 Å", "Li": "4 O (1 at 1.90, 1 at 1.91 and 2 at 1.92 Å) [LiO₄ tetrahedron]", "W": "4 O at 1.78 Å [WO₄ tetrahedron]", "O1, O2 and O4": "1 W at 1.78 Å, 1 Li at 1.90 to 1.92 Å and 2 Cs at 3.15 to 3.46 Å", "O3": "1 W at 1.78 Å, 1 Li at 1.91 Å and 3 Cs (1 at 3.16, 1 at 3.47 and 1 at 3.74 Å)"}, "shortest_distances_of_other_pairs_Å": {"Li–W": 3.57}, "lowest_mixture_of_other_formulas": [{"formula": "Cs2WO4", "space_group": "Pnma", "share_of_atoms": 0.5, "formation_energy_eV_per_atom": -2.377, "structure_is_from": "the Materials Project"}, {"formula": "Li2WO4", "space_group": "R-3", "share_of_atoms": 0.5, "formation_energy_eV_per_atom": -2.422, "structure_is_from": "the Materials Project"}], "energy_above_that_mixture_meV_per_atom": -25}, "structure": {"cell": {"a": 10.136, "b": 5.877, "c": 10.285, "beta": 110.13}, "sites": [["Cs", "4a", 0, 0.2359, 0], ["Li", "4a", 0.1209, 0.2444, 0.3725], ["W", "4a", 0.246, 0.2515, 0.7477], ["O", "4a", 0.1415, 0.0409, 0.7902], ["O", "4a", 0.1963, 0.4745, 0.2879], ["O", "4a", 0.2193, 0.2356, 0.5678], ["O", "4a", 0.4264, 0.2056, 0.8448]], "relaxed_in": "r²SCAN", "before_relaxation": {"source": "a calculated one from the Open Quantum Materials Database", "space_group": "Cc", "cell": {"a": 9.711, "b": 5.71, "c": 10.114, "beta": 110.98}, "sites": [["Cs", "4a", 0, 0.2253, 0], ["Li", "4a", 0.1151, 0.2375, 0.3703], ["W", "4a", 0.2388, 0.2515, 0.7458], ["O", "4a", 0.1082, 0.0576, 0.7769], ["O", "4a", 0.1956, 0.4515, 0.2746], ["O", "4a", 0.2294, 0.2142, 0.5667], ["O", "4a", 0.4217, 0.1872, 0.8656]]}}, "notes_on_the_results": {"notes": ["DFT reaches this structure both by itself and after a learned potential has taken the relaxation's first steps. No distortion of lower symmetry was looked for, except any that an order of spins or orbitals brings, so the crystal may be unstable against one.", "Through its 4 O, Li shares corners with 4 W. Through its 4 O, W shares corners with 4 Li. That count leaves out Cs.", "Another structure of this formula, one from the Materials Project in space group I-4, lies 1 meV per atom above the crystal, which counts as a tie, and has nearly the same volume.", "No moments survive from a start with parallel spins.", "The band gap is direct, at Γ."]}, "run_times": {"relaxation_and_ground_state": ["The learned potential PET-MAD, first guess at the structure, which DFT may not use (14 atoms): 16 s on 4 vCPUs (AMD EPYC).", "r²SCAN single point, 3 runs (14 atoms): from 14 s (24 k-points) to 26 s (32 k-points, spin-polarised) on 4 vCPUs (Intel Xeon), summing to 64 s.", "r²SCAN single point (14 atoms, 160 k-points): 13 s on 16 vCPUs (Intel Xeon).", "r²SCAN relaxation, 2 runs (14 atoms, 5 steps): 24 s (24 k-points) and 30 s (32 k-points) on 4 vCPUs (Intel Xeon).", "r²SCAN single point with band energies (14 atoms, 32 k-points, bands at 77 k-points): 18 s on 16 vCPUs (Intel Xeon).", "r²SCAN single point with band energies (14 atoms, 32 k-points, bands at 5 k-points): 26 s on 4 vCPUs (Intel Xeon).", "r²SCAN+SOC single point with band energies (14 atoms, 24 k-points, bands at 9 k-points): 18 s on 16 vCPUs (Intel Xeon).", "Together these used 24 vCPU-minutes."]}}